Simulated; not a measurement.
{"formula": "MgZnAl", "space_group": "P-62m", "property": "electric field gradients and quadrupole couplings", "method": {"name": "r²SCAN", "program": "dft", "known_error": "In our tests on 74 crystals, 83 quadrupole couplings of various elements lay typically 10% from the measured ones, and within 25% four times in five, though small ones can be far off."}, "notes": ["The gradients are for atoms at rest. Vzz is the tensor's principal value of largest size. A coupling is the size of eQVzz/h, for the isotope's tabulated quadrupole moment Q (Stone, IAEA, INDC(NDS)-0833, 2021). A site's number counts its element's sites in the structure's order."], "caution": "Some of these results are doubtful; see the notes after them.", "structure": {"cell": {"a": 6.776, "c": 3.966}, "sites": [["Mg", "3f", 0.4106, 0, 0], ["Zn", "1a", 0, 0, 0], ["Zn", "2d", "1/3", "2/3", 0.5], ["Al", "3g", 0.7547, 0, 0.5]], "relaxed_in": "r²SCAN", "starting_structure": "a calculated one from the Alexandria database"}, "values": {"sites": {"Mg": {"Vzz_1e21_V_per_m2": -0.18, "asymmetry": 0.17, "isotope": "25Mg", "quadrupole_coupling_size_MHz": 0.864, "highest_NQR_line_MHz": 0.258}, "Zn1": {"Vzz_1e21_V_per_m2": -2.71, "asymmetry": 0.0, "isotope": "67Zn", "quadrupole_coupling_size_MHz": 7.98, "highest_NQR_line_MHz": 2.4}, "Zn2": {"Vzz_1e21_V_per_m2": 2.45, "asymmetry": 0.0, "isotope": "67Zn", "quadrupole_coupling_size_MHz": 7.22, "highest_NQR_line_MHz": 2.17}, "Al": {"Vzz_1e21_V_per_m2": 0.42, "asymmetry": 0.31, "Vzz_axis": "along c", "isotope": "27Al", "quadrupole_coupling_size_MHz": 1.48, "highest_NQR_line_MHz": 0.435}}}, "ground_state": {"method": "r²SCAN", "program": "dft", "energy_above_hull_meV_per_atom": 19, "magnetic_order": "none"}, "notes_on_the_results": {"notes": ["At Al, a coarser mesh of k-points changes the gradient by 6%.", "By Löwdin's projections, Al's p orbital along the axis of Vzz holds 1.09 electrons, and the two across it 1.04 each on average. These counts move charge from anions to cations, so they compare only between sites with like neighbours, and to about 0.03 electron. In our tests an imbalance of under 0.2 electron followed the gradient poorly.", "At Mg, Zn1 and Zn2, a coarser mesh of k-points may change the gradient by up to a quarter, or by 0.04 × 10²¹ V/m² where it is small.", "The remaining notes are on the crystal's structure and ground state.", "Another structure of this formula, one built by analogy with a form of CaAuAl, in space group Pnma, lies 15 meV per atom below the crystal."]}, "run_times": {"this_property": ["r²SCAN single point with electric field gradients (9 atoms, 3,024 k-points): 12 s on 16 vCPUs (AMD EPYC).", "r²SCAN single point with electric field gradients (9 atoms, 1,600 k-points): 27 s on 4 vCPUs (Intel Xeon).", "r²SCAN single point (9 atoms, 832 k-points): 21 s on 4 vCPUs (AMD EPYC).", "Together these used 6.4 vCPU-minutes."]}}